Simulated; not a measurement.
{"formula": "Ca5Cu", "space_group": "P4/mmm", "property": "electric field gradients and quadrupole couplings", "method": {"name": "r²SCAN", "program": "dft", "known_error": "In our tests on 74 crystals, 83 quadrupole couplings of various elements lay typically 10% from the measured ones, and within 25% four times in five, though small ones can be far off."}, "notes": ["The gradients are for atoms at rest. Vzz is the tensor's principal value of largest size. A coupling is the size of eQVzz/h, for the isotope's tabulated quadrupole moment Q (Stone, IAEA, INDC(NDS)-0833, 2021). A site's number counts its element's sites in the structure's order."], "caution": "Some of these results are doubtful; see the notes after them.", "values": {"sites": {"Ca1": {"Vzz_1e21_V_per_m2": -0.79, "asymmetry": 0.0, "isotope": "43Ca", "quadrupole_coupling_size_MHz": 0.781, "highest_NQR_line_MHz": 0.167}, "Ca2": {"Vzz_1e21_V_per_m2": 0.53, "asymmetry": 0.0, "isotope": "43Ca", "quadrupole_coupling_size_MHz": 0.52, "highest_NQR_line_MHz": 0.112}, "Ca3": {"Vzz_1e21_V_per_m2": -0.53, "asymmetry": 0.0, "isotope": "43Ca", "quadrupole_coupling_size_MHz": 0.527, "highest_NQR_line_MHz": 0.113}, "Cu": {"Vzz_1e21_V_per_m2": 0.23, "asymmetry": 0.0, "Vzz_axis": "along c", "isotope": "63Cu", "quadrupole_coupling_size_MHz": 1.25, "highest_NQR_line_MHz": 0.623}}}, "structure": {"cell": {"a": 3.718, "c": 15.406}, "sites": [["Ca", "1a", 0, 0, 0], ["Ca", "2g", 0, 0, 0.3906], ["Ca", "2h", 0.5, 0.5, 0.1939], ["Cu", "1d", 0.5, 0.5, 0.5]], "relaxed_in": "r²SCAN", "starting_structure": "a calculated one from the Alexandria database"}, "ground_state": {"method": "r²SCAN", "program": "dft", "energy_above_hull_meV_per_atom": 56, "magnetic_order": "none", "kind_of_order_is_decided_in_this_method": false}, "notes_on_the_results": {"notes": ["By Löwdin's projections, Cu's d orbitals hold 9.79 electrons, and dxy + dx²−y² − (dxz + dyz)/2 − dz² is 0.00, with z along the axis of Vzz. These counts move charge from anions to cations, so they compare only between sites with like neighbours, and to about 0.03 electron. A positive imbalance makes Vzz more positive, but uneven p orbitals, which aren't counted, often outweigh it.", "At Ca1, Ca2 and Ca3, a coarser mesh of k-points may change the gradient by up to a quarter, or by 0.04 × 10²¹ V/m² where it is small.", "The remaining notes are on the crystal's structure and ground state.", "Another structure of this formula, one from Alexandria in space group Pmma, lies 7 meV per atom below the crystal.", "The magnetic order is undecided, since the lowest states are too close to rank with confidence."]}, "run_times": {"this_property": ["r²SCAN single point with electric field gradients (6 atoms, 1,936 k-points): 11 s on 16 vCPUs (Intel Xeon).", "r²SCAN single point with electric field gradients (6 atoms, 864 k-points): 28 s on 4 vCPUs (Intel Xeon).", "r²SCAN single point (6 atoms, 400 k-points): 22 s on 4 vCPUs (Intel Xeon).", "Together these used 6.3 vCPU-minutes."]}}